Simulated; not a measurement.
{"material": "amorphous Zr₀.₇Mg₀.₃O₁.₇ on monolayer WS₂", "family": "amorphous insulators on monolayer channels", "design": {"channel": "WS2", "host": "Zr", "guest": "Mg", "share": 0.3, "nitrogen": 0}, "what": "band alignment of amorphous Zr₀.₇Mg₀.₃O₁.₇ and monolayer WS₂, as the mean of 16 stacks", "method": "A stack is periodic, with one perfect trigonal prismatic sheet of 12 formula units between the two faces of a film of the insulator. The film was melted and quenched alone by the learned potential PET-MAD, with every mass set to 25 u, and four hydrogens on each face, which extra anions balance (two H₂O in an oxide). Restraints kept it within 21 Å, the anions apart, and each hydrogen on an anion near its face. That potential, with D3's dispersion, laid the sheet on the film and set the stack's height. Then r²SCAN+rVV10 relaxed its atoms for up to about eight steps at Γ, and r²SCAN at one other k-point lined up the sheet and the film's middle by the potentials at their atoms. The insulator's edges are medians over 6 cells of the glass alone, which PET-MAD quenched and r²SCAN relaxed. They are from PBE0 with 1/ε∞ of exact exchange, in one snapshot of PET-MAD's zero-point and 300 K vibrations. The sheet is cut from the 2H crystal, as r²SCAN+rVV10 relaxes that. Its edges are the free sheet's in HSE06, each moved as spin–orbit coupling moves r²SCAN's. The code is our DFT code, but for the crystal, the spin–orbit shifts and the glass's ε∞, which are VASP's. The optical permittivity is from r²SCAN in VASP.", "check_against_measurements": {"summary": "This method failed its check, against 20 barriers for holes by photoemission on MoS₂ and WS₂ of one or more layers. A change of insulator was 1.31 eV off (root mean square), where 0.5 was allowed and predicting no change gives 1.28. The values were 1.0 eV off, and the worst, one each of TiO₂ and ZnO, 2.5 eV. Three changes of channel on silica were 0.95 eV off, against 0.57. Six conduction edges by internal photoemission were from 0.4 eV too low to 1.4 eV too high. These figures are from before hydrogen was tethered to the anions in the melt. The channel's gap, which the barrier for electrons subtracts, is unchecked, as are the density, the permittivity and the bonds.", "properties": {}}, "caveats": ["The barriers rest on the dipoles of the film's faces, which the potential and the assumed amount of hydrogen set, and the standard errors leave that out. The potential feels no long-range field, and nothing keeps a film unpolarised. So a stack's barriers are for the film's middle, between faces whose own can differ by 2 eV. An insulator that is grown on a sheet may meet it quite differently, and its screening of the sheet's gap isn't included.", "A stack has a gap if r²SCAN gives it over 0.3 eV at its one k-point. The others are averaged in, and the mean is unsound if they are the majority.", "By our own rule, a cell is partly crystallised if its cations' strongest Bragg peak is over half a perfect crystal's. Glassy ones have 0.15 to 0.4 of it, and some lie between.", "The hybrid's gaps of these glasses can miss those of real films by about 2 eV either way. Silica's is 9.9 eV against a measured 8.9 (Afanas'ev and Stesmans, 2000).", "The quick quench leaves defects in some films, such as molecules of water, or silicon with under four anions."], "against_photoemission": "This very pair wasn't compared. In the check's ZrO₂ on monolayer WS₂, the barrier for holes is 0.57 eV below one group's measured value. This design may miss by another amount.", "percent_of_stacks_with_a_gap": 100.0, "channel_gap_ev": 2.09, "values": {"electron_barrier_ev": 2.061, "hole_barrier_ev": 1.567, "insulator_gap_ev": 5.718, "density_g_cm3": 4.769, "optical_permittivity": 4.091}, "standard_errors_of_sampling": {"electron_barrier_ev": 0.1, "hole_barrier_ev": 0.086, "insulator_gap_ev": 0.06, "density_g_cm3": 0.06, "optical_permittivity": 0.055}, "standard_deviation_between_stacks_ev": 0.316, "with_the_glass_edges_from": {"r2scan": {"electron_barrier_ev": 1.568, "hole_barrier_ev": 0.665}, "hse06": {"electron_barrier_ev": 1.913, "hole_barrier_ev": 1.404}, "dielectric_dependent_pbe0_at_rest": {"electron_barrier_ev": 2.181, "hole_barrier_ev": 1.782}}, "partly_crystallised_but_counted_with_the_rest": {"stacks": "1 of 16", "cells_of_the_glass": "0 of 6"}, "estimate_for_four_sheets": {"how": "No such stack was calculated. Four free sheets' edges are placed by the potentials at their outermost sheet's atoms, in the monolayer's line-up. They are from a 6×6 k-mesh, which can widen the gap by about 0.1 eV.", "electron_barrier_ev": 2.096, "hole_barrier_ev": 1.948, "channel_gap_ev": 1.674}, "definitions": "The barrier for holes is the channel's valence edge less the insulator's, and that for electrons is the insulator's conduction edge less the channel's. By our own rule, the glass's valence edge passes over one filled level for every 20 anions, which in oxides usually puts it 0.2 to 0.7 eV under the highest, and with nitrogen can put it further. Its conduction edge passes over up to as many empty levels that are spread over fewer than ten atoms.", "run_times": ["r²SCAN and HSE06 on the channel in our DFT code, 2 runs (3 to 12 atoms): 22 to 28 s each on 16 vCPUs (AMD EPYC, Intel Xeon).", "melt, quench and vibrations of the glass with PET-MAD, 6 runs (108 atoms): 1,157 to 1,258 s each on 4 vCPUs (Intel Xeon).", "r²SCAN relaxation of the glass in our DFT code, 6 runs (108 atoms): 94 to 515 s each on 16 vCPUs (AMD EPYC, Intel Xeon).", "levels of the glass in our DFT code, once with HSE06 and twice with dielectric-dependent PBE0, 6 runs (108 atoms): 250 to 481 s each on 16 vCPUs (AMD EPYC).", "melt and quench of the film with PET-MAD, 16 runs (128 atoms): 1,158 to 2,817 s each on 4 vCPUs (AMD EPYC, Intel Xeon).", "relaxation of the sheet on the film with PET-MAD and D3, 16 runs (164 atoms): 491 to 962 s each on 4 vCPUs (AMD EPYC).", "r²SCAN+rVV10 relaxation of the stack in our DFT code, 16 runs (164 atoms): 63 to 122 s each on 16 vCPUs (AMD EPYC)."]}